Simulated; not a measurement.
{"formula": "MnCoB3", "space_group": "Cmcm", "property": "altermagnetism and spin splitting", "method": {"name": "r²SCAN", "program": "dft", "known_error": "Its classing of a given order agreed with a second analysis for all 137 antiferromagnets in our tests, so it is as sure as the calculated order and structure."}, "notes": ["In the calculated order, spins are opposed in all of the Mn–Mn pairs at 2.96 Å and in none at 2.98 Å. The real crystal's pattern can be another.", "The remaining notes are on the crystal's structure and ground state.", "r²SCAN puts the magnetic metals Cr, Fe and Co too low in energy beside many of their compounds, so one that has been made can seem unstable, most of all where that element is among its competing phases.", "r²SCAN can give a metal moments that are too large, or that the real one lacks, and can choose the wrong order."], "structure": {"cell": {"a": 2.955, "b": 17.491, "c": 2.979}, "sites": [["Mn", "4c", 0, 0.0741, 0.25], ["Co", "4c", 0, 0.7953, 0.25], ["B", "4c", 0, 0.3756, 0.25], ["B", "4c", 0, 0.4749, 0.25], ["B", "4c", 0, 0.679, 0.25]], "relaxed_in": "r²SCAN", "starting_structure": "a calculated one from the Alexandria database"}, "values": {"is_altermagnet": false, "largest_spin_moment_within_a_sphere_μB": 2.59}, "ground_state": {"method": "r²SCAN", "program": "dft", "energy_above_hull_meV_per_atom": 28, "magnetic_order": "antiferromagnetic"}, "notes_on_the_results": {"notes": ["It isn't an altermagnet, since a translation takes one spin's atoms to the other's, which makes the two spins' bands the same at every k-point. None of the orders that were searched is one."]}}